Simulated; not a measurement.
{"series": "Ions by the loss of OMe from MMe2(OMe), in the gas", "what_changes": "the central atom, M", "about": "These values are gathered from the members' own records, and the series may have further members that aren't given here. A pair of members is compared in the methods that have both. The methods disagree on it if two put it in opposite orders, each by more than any stated margin, and it's otherwise too close to tell if one is within that margin. Signs are counted likewise. A percentage is null where the mean size is within the margin. Agreement between methods doesn't show that they're right.", "quantities": [{"quantity": "the threshold at 0 K of dissociative attachment, with the electron on what is lost, in eV", "methods_and_checks": ["A threshold is the least energy that an electron has to bring for the parts at rest, with no barrier or resonance calculated, and a negative one means that the step gives out energy. Single points in PySCF, in a triple-zeta basis with diffuse functions (quadruple zeta for CCSD(T)), on ωB97X-D3(BJ) structures, with a shared spin–orbit shift and, unless the value is vertical, zero-point energy. A member may never have been made. Each ion has the lowest form that any start reached. Other isomers weren't searched for, and may lie lower. Thresholds of attachment aren't checked against measurements."], "members": [{"member": "e⁻ + BMe2(OMe) → BMe2 + OCH3⁻", "ωB97M-V": 4.39, "PBE0-D3(BJ)": 4.21, "r²SCAN-D4": 4.09, "B2GP-PLYP-D3(BJ)": 4.31, "CCSD(T)": 4.36}, {"member": "e⁻ + AlMe2(OMe) → AlMe2 + OCH3⁻", "ωB97M-V": 3.58, "PBE0-D3(BJ)": 3.33, "r²SCAN-D4": 3.33, "B2GP-PLYP-D3(BJ)": 3.51, "CCSD(T)": 3.55}, {"member": "e⁻ + GaMe2(OMe) → GaMe2 + OCH3⁻", "ωB97M-V": 2.56, "PBE0-D3(BJ)": 2.48, "r²SCAN-D4": 2.46, "B2GP-PLYP-D3(BJ)": 2.62, "CCSD(T)": 2.68}, {"member": "e⁻ + InMe2(OMe) → InMe2 + OCH3⁻", "ωB97M-V": 1.89, "PBE0-D3(BJ)": 1.79, "r²SCAN-D4": 1.77, "B2GP-PLYP-D3(BJ)": 1.9, "CCSD(T)": 1.94}, {"member": "e⁻ + SiMe2(OMe) → SiMe2 + OCH3⁻", "ωB97M-V": 2.13, "PBE0-D3(BJ)": 2.37, "r²SCAN-D4": 2.46, "B2GP-PLYP-D3(BJ)": 2.33, "CCSD(T)": 2.23}, {"member": "e⁻ + GeMe2(OMe) → GeMe2 + OCH3⁻", "note": "GeMe2 keeps 1 imaginary mode, of up to 65i cm⁻¹, which pushing the atoms that way didn't remove.", "ωB97M-V": 1.1, "PBE0-D3(BJ)": 1.23, "r²SCAN-D4": 1.3, "B2GP-PLYP-D3(BJ)": 1.23, "CCSD(T)": 1.19}, {"member": "e⁻ + SnMe2(OMe) → SnMe2 + OCH3⁻", "ωB97M-V": 0.74, "PBE0-D3(BJ)": 0.79, "r²SCAN-D4": 0.87, "B2GP-PLYP-D3(BJ)": 0.74, "CCSD(T)": 0.75}], "agreement": {"margin": 0.05, "all methods": {"on_each_member's_sign": {"agree": 7, "disagree": 0}, "on_each_pair's_order": {"agree": 20, "disagree": 0, "too_close_to_tell": 1}}, "PBE0-D3(BJ) against ωB97M-V": {"on_each_member's_sign": {"agree": 7, "disagree": 0}, "on_each_pair's_order": {"agree": 21, "disagree": 0}, "mean_difference": -0.0271, "mean_absolute_difference_as_percent_of_the_mean_size": 6.3, "mean_absolute_difference_in_changes_between_members_as_percent_of_their_mean_size": 13.5}, "r²SCAN-D4 against ωB97M-V": {"on_each_member's_sign": {"agree": 7, "disagree": 0}, "on_each_pair's_order": {"agree": 20, "disagree": 0, "too_close_to_tell": 1}, "mean_difference": -0.0157, "mean_absolute_difference_as_percent_of_the_mean_size": 8.7, "mean_absolute_difference_in_changes_between_members_as_percent_of_their_mean_size": 18.3}, "B2GP-PLYP-D3(BJ) against ωB97M-V": {"on_each_member's_sign": {"agree": 7, "disagree": 0}, "on_each_pair's_order": {"agree": 21, "disagree": 0}, "mean_difference": 0.0357, "mean_absolute_difference_as_percent_of_the_mean_size": 3.4, "mean_absolute_difference_in_changes_between_members_as_percent_of_their_mean_size": 7.8}, "CCSD(T) against ωB97M-V": {"on_each_member's_sign": {"agree": 7, "disagree": 0}, "on_each_pair's_order": {"agree": 21, "disagree": 0}, "mean_difference": 0.0443, "mean_absolute_difference_as_percent_of_the_mean_size": 2.6, "mean_absolute_difference_in_changes_between_members_as_percent_of_their_mean_size": 4.8}}}, {"quantity": "the threshold at 0 K of dissociative ionisation, in eV", "methods_and_checks": ["A threshold is the least energy that an electron has to bring for the parts at rest, with no barrier or resonance calculated, and a negative one means that the step gives out energy. Single points in PySCF, in a triple-zeta basis with diffuse functions (quadruple zeta for CCSD(T)), on ωB97X-D3(BJ) structures, with a shared spin–orbit shift and, unless the value is vertical, zero-point energy. A member may never have been made. Each ion has the lowest form that any start reached. Other isomers weren't searched for, and may lie lower. The check that follows covers only the members that are marked as within it. On 16 measured thresholds of dissociative ionisation (of halomethanes, three hydrides and three carbonyls), ωB97M-V is off by a mean of 0.25 eV (2.1%), which passes the limit of 3% that was set beforehand, as do its trends."], "members": [{"member": "e⁻ + BMe2(OMe) → BMe2⁺ + OCH3 + 2 e⁻", "ωB97M-V": 11.72, "PBE0-D3(BJ)": 11.66, "r²SCAN-D4": 11.58, "B2GP-PLYP-D3(BJ)": 11.8, "CCSD(T)": 11.97}, {"member": "e⁻ + AlMe2(OMe) → AlMe2⁺ + OCH3 + 2 e⁻", "ωB97M-V": 11.03, "PBE0-D3(BJ)": 10.9, "r²SCAN-D4": 10.98, "B2GP-PLYP-D3(BJ)": 11.11, "CCSD(T)": 11.26}, {"member": "e⁻ + GaMe2(OMe) → GaMe2⁺ + OCH3 + 2 e⁻", "ωB97M-V": 9.91, "PBE0-D3(BJ)": 9.77, "r²SCAN-D4": 9.86, "B2GP-PLYP-D3(BJ)": 10.0, "CCSD(T)": 10.17}, {"member": "e⁻ + InMe2(OMe) → InMe2⁺ + OCH3 + 2 e⁻", "ωB97M-V": 9.17, "PBE0-D3(BJ)": 8.98, "r²SCAN-D4": 9.05, "B2GP-PLYP-D3(BJ)": 9.18, "CCSD(T)": 9.34}, {"member": "e⁻ + SiMe2(OMe) → SiMe2⁺ + OCH3 + 2 e⁻", "ωB97M-V": 11.33, "PBE0-D3(BJ)": 11.31, "r²SCAN-D4": 11.33, "B2GP-PLYP-D3(BJ)": 11.46, "CCSD(T)": 11.62}, {"member": "e⁻ + GeMe2(OMe) → GeMe2⁺ + OCH3 + 2 e⁻", "ωB97M-V": 10.4, "PBE0-D3(BJ)": 10.34, "r²SCAN-D4": 10.41, "B2GP-PLYP-D3(BJ)": 10.54, "CCSD(T)": 10.69}, {"member": "e⁻ + SnMe2(OMe) → SnMe2⁺ + OCH3 + 2 e⁻", "ωB97M-V": 9.85, "PBE0-D3(BJ)": 9.73, "r²SCAN-D4": 9.81, "B2GP-PLYP-D3(BJ)": 9.9, "CCSD(T)": 10.06}], "agreement": {"margin": 0.05, "all methods": {"on_each_member's_sign": {"agree": 7, "disagree": 0}, "on_each_pair's_order": {"agree": 20, "disagree": 0, "too_close_to_tell": 1}}, "PBE0-D3(BJ) against ωB97M-V": {"on_each_member's_sign": {"agree": 7, "disagree": 0}, "on_each_pair's_order": {"agree": 20, "disagree": 0, "too_close_to_tell": 1}, "mean_difference": -0.103, "mean_absolute_difference_as_percent_of_the_mean_size": 1.0, "mean_absolute_difference_in_changes_between_members_as_percent_of_their_mean_size": 6.3}, "r²SCAN-D4 against ωB97M-V": {"on_each_member's_sign": {"agree": 7, "disagree": 0}, "on_each_pair's_order": {"agree": 20, "disagree": 0, "too_close_to_tell": 1}, "mean_difference": -0.0557, "mean_absolute_difference_as_percent_of_the_mean_size": 0.6, "mean_absolute_difference_in_changes_between_members_as_percent_of_their_mean_size": 6.0}, "B2GP-PLYP-D3(BJ) against ωB97M-V": {"on_each_member's_sign": {"agree": 7, "disagree": 0}, "on_each_pair's_order": {"agree": 21, "disagree": 0}, "mean_difference": 0.0829, "mean_absolute_difference_as_percent_of_the_mean_size": 0.8, "mean_absolute_difference_in_changes_between_members_as_percent_of_their_mean_size": 4.8}, "CCSD(T) against ωB97M-V": {"on_each_member's_sign": {"agree": 7, "disagree": 0}, "on_each_pair's_order": {"agree": 21, "disagree": 0}, "mean_difference": 0.243, "mean_absolute_difference_as_percent_of_the_mean_size": 2.3, "mean_absolute_difference_in_changes_between_members_as_percent_of_their_mean_size": 4.7}}}, {"quantity": "the threshold at 0 K of dissociative attachment, with the electron on what remains, in eV", "methods_and_checks": ["A threshold is the least energy that an electron has to bring for the parts at rest, with no barrier or resonance calculated, and a negative one means that the step gives out energy. Single points in PySCF, in a triple-zeta basis with diffuse functions (quadruple zeta for CCSD(T)), on ωB97X-D3(BJ) structures, with a shared spin–orbit shift and, unless the value is vertical, zero-point energy. A member may never have been made. Each ion has the lowest form that any start reached. Other isomers weren't searched for, and may lie lower. Thresholds of attachment aren't checked against measurements."], "members": [{"member": "e⁻ + BMe2(OMe) → BMe2⁻ + OCH3", "ωB97M-V": 5.8, "PBE0-D3(BJ)": 5.7, "r²SCAN-D4": 5.63, "B2GP-PLYP-D3(BJ)": 5.85, "CCSD(T)": 5.74}, {"member": "e⁻ + AlMe2(OMe) → AlMe2⁻ + OCH3", "ωB97M-V": 4.11, "PBE0-D3(BJ)": 3.93, "r²SCAN-D4": 4.0, "B2GP-PLYP-D3(BJ)": 4.21, "CCSD(T)": 4.11}, {"member": "e⁻ + GaMe2(OMe) → GaMe2⁻ + OCH3", "ωB97M-V": 3.04, "PBE0-D3(BJ)": 2.97, "r²SCAN-D4": 2.97, "B2GP-PLYP-D3(BJ)": 3.19, "CCSD(T)": 3.17}, {"member": "e⁻ + InMe2(OMe) → InMe2⁻ + OCH3", "ωB97M-V": 2.12, "PBE0-D3(BJ)": 2.01, "r²SCAN-D4": 1.99, "B2GP-PLYP-D3(BJ)": 2.16, "CCSD(T)": 2.16}, {"member": "e⁻ + SiMe2(OMe) → SiMe2⁻ + OCH3", "ωB97M-V": 3.27, "PBE0-D3(BJ)": 3.19, "r²SCAN-D4": 3.19, "B2GP-PLYP-D3(BJ)": 3.41, "CCSD(T)": 3.33}, {"member": "e⁻ + GeMe2(OMe) → GeMe2⁻ + OCH3", "ωB97M-V": 2.1, "PBE0-D3(BJ)": 2.03, "r²SCAN-D4": 2.0, "B2GP-PLYP-D3(BJ)": 2.23, "CCSD(T)": 2.19}, {"member": "e⁻ + SnMe2(OMe) → SnMe2⁻ + OCH3", "ωB97M-V": 1.49, "PBE0-D3(BJ)": 1.38, "r²SCAN-D4": 1.37, "B2GP-PLYP-D3(BJ)": 1.53, "CCSD(T)": 1.53}], "agreement": {"margin": 0.05, "all methods": {"on_each_member's_sign": {"agree": 7, "disagree": 0}, "on_each_pair's_order": {"agree": 20, "disagree": 0, "too_close_to_tell": 1}}, "PBE0-D3(BJ) against ωB97M-V": {"on_each_member's_sign": {"agree": 7, "disagree": 0}, "on_each_pair's_order": {"agree": 20, "disagree": 0, "too_close_to_tell": 1}, "mean_difference": -0.103, "mean_absolute_difference_as_percent_of_the_mean_size": 3.3, "mean_absolute_difference_in_changes_between_members_as_percent_of_their_mean_size": 2.4}, "r²SCAN-D4 against ωB97M-V": {"on_each_member's_sign": {"agree": 7, "disagree": 0}, "on_each_pair's_order": {"agree": 20, "disagree": 0, "too_close_to_tell": 1}, "mean_difference": -0.111, "mean_absolute_difference_as_percent_of_the_mean_size": 3.6, "mean_absolute_difference_in_changes_between_members_as_percent_of_their_mean_size": 2.3}, "B2GP-PLYP-D3(BJ) against ωB97M-V": {"on_each_member's_sign": {"agree": 7, "disagree": 0}, "on_each_pair's_order": {"agree": 20, "disagree": 0, "too_close_to_tell": 1}, "mean_difference": 0.0929, "mean_absolute_difference_as_percent_of_the_mean_size": 3.0, "mean_absolute_difference_in_changes_between_members_as_percent_of_their_mean_size": 3.4}, "CCSD(T) against ωB97M-V": {"on_each_member's_sign": {"agree": 7, "disagree": 0}, "on_each_pair's_order": {"agree": 20, "disagree": 0, "too_close_to_tell": 1}, "mean_difference": 0.0429, "mean_absolute_difference_as_percent_of_the_mean_size": 1.9, "mean_absolute_difference_in_changes_between_members_as_percent_of_their_mean_size": 4.3}}}]}